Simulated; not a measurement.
{"formula": "BiCr2SbO8", "space_group": "Cmmm", "property": "infrared spectrum", "method": {"name": "r²SCAN+U (U = 1 eV on Cr), from the harmonic vibrations at Γ and the Born charges, with those charges from Berry phases, and with the electronic permittivity in HSE06", "program": "dft", "known_error": "In our tests of r²SCAN on 200 measured infrared and Raman lines of 41 crystals, half of the frequencies were within 1.6% and nine in ten within 7%, soft ones worst, but no intensity was compared with a measurement; none of those tests was on a magnet."}, "notes": ["In our tests HSE06's electronic permittivity was 5% below the measured one in MnO, and 7 to 25% below PBEsol+U's in four oxides.", "By symmetry, the optical modes are 5Ag + 3B1g + 4B2g + 3B3g, seen in Raman spectra alone; 6B1u + 6B2u + 5B3u, seen in infrared spectra alone; and Au, seen in neither.", "Only a few kinds of bond are examined in naming a mode's motion, so it may also stretch others.", "The magnetic order has less symmetry than the atoms, and the modes are averaged over its domains, so any splitting that it causes is left out.", "The lines are at their harmonic, transverse frequencies. Stability away from Γ wasn't calculated. Intensities are areas, averaged over directions and for a mole of the formula as it's written. A relative one has the largest as 100, and is null where symmetry forbids the line. Brackets give the direction of the field that is absorbed. Only the main shares of the kinetic energy are given.", "The values leave out spin–orbit coupling.", "The remaining notes are on the crystal's structure and ground state.", "In our tests on oxides, the gap in r²SCAN with a U missed measured ones by 0.5 eV on average, and was about as often too wide as too narrow.", "r²SCAN+U can choose the wrong magnetic order, or give one to a crystal that really has none."], "values": {"infrared_active_lines": 17, "strongest_line_cm-1": 472, "its_intensity_km_per_mol": 3515, "total_intensity_km_per_mol": 9435, "highest_polar_longitudinal_frequency_cm-1": 731, "lines": [{"frequency_cm-1": 97, "symmetry": "B2u (∥ b)", "relative_intensity": 0, "raman_active": false, "kinetic_energy": "Bi 51%, Sb 36%"}, {"frequency_cm-1": 113, "symmetry": "B1g", "relative_intensity": null, "raman_active": true, "kinetic_energy": "O 100%"}, {"frequency_cm-1": 159, "symmetry": "B3u (∥ a)", "relative_intensity": 0, "raman_active": false, "kinetic_energy": "Bi 50%, Sb 38%"}, {"frequency_cm-1": 180, "symmetry": "B1u (∥ c)", "relative_intensity": 2, "raman_active": false, "kinetic_energy": "Cr 50%, Bi 30%, O 15%"}, {"frequency_cm-1": 228, "symmetry": "B2u (∥ b)", "relative_intensity": 5, "raman_active": false, "kinetic_energy": "O 84%, Sb 16%"}, {"frequency_cm-1": 255, "symmetry": "B2g", "relative_intensity": null, "raman_active": true, "kinetic_energy": "O 100%"}, {"frequency_cm-1": 258, "symmetry": "B2g", "relative_intensity": null, "raman_active": true, "kinetic_energy": "Cr 98%"}, {"frequency_cm-1": 272, "symmetry": "B3u (∥ a)", "relative_intensity": 22, "raman_active": false, "kinetic_energy": "O 80%"}, {"frequency_cm-1": 277, "symmetry": "Au", "relative_intensity": null, "raman_active": false, "kinetic_energy": "O 100%"}, {"frequency_cm-1": 279, "symmetry": "B1g", "relative_intensity": null, "raman_active": true, "kinetic_energy": "O 100%"}, {"frequency_cm-1": 282, "symmetry": "B2u (∥ b)", "relative_intensity": 5, "raman_active": false, "kinetic_energy": "O 81%"}, {"frequency_cm-1": 289, "symmetry": "B3g", "relative_intensity": null, "raman_active": true, "kinetic_energy": "Cr 96%"}, {"frequency_cm-1": 299, "symmetry": "B1u (∥ c)", "relative_intensity": 0, "raman_active": false, "kinetic_energy": "Sb 62%, Bi 29%"}, {"frequency_cm-1": 339, "symmetry": "Ag", "relative_intensity": null, "raman_active": true, "kinetic_energy": "Cr 91%", "motion": "stretches Cr–O"}, {"frequency_cm-1": 346, "symmetry": "B3u (∥ a)", "relative_intensity": 2, "raman_active": false, "kinetic_energy": "Cr 63%, Sb 26%"}, {"frequency_cm-1": 350, "symmetry": "B2u (∥ b)", "relative_intensity": 16, "raman_active": false, "kinetic_energy": "Cr 75%"}, {"frequency_cm-1": 380, "symmetry": "B1g", "relative_intensity": null, "raman_active": true, "kinetic_energy": "O 100%"}, {"frequency_cm-1": 458, "symmetry": "B2g", "relative_intensity": null, "raman_active": true, "kinetic_energy": "O 99%", "motion": "stretches Cr–O"}, {"frequency_cm-1": 472, "symmetry": "B1u (∥ c)", "relative_intensity": 100, "raman_active": false, "kinetic_energy": "O 69%, Cr 26%", "motion": "stretches Cr–O"}, {"frequency_cm-1": 491, "symmetry": "B2g", "relative_intensity": null, "raman_active": true, "kinetic_energy": "O 99%", "motion": "stretches Cr–O"}, {"frequency_cm-1": 501, "symmetry": "B3g", "relative_intensity": null, "raman_active": true, "kinetic_energy": "O 99%"}, {"frequency_cm-1": 535, "symmetry": "B2u (∥ b)", "relative_intensity": 25, "raman_active": false, "kinetic_energy": "O 96%"}, {"frequency_cm-1": 548, "symmetry": "B1u (∥ c)", "relative_intensity": 2, "raman_active": false, "kinetic_energy": "O 93%", "motion": "stretches Cr–O"}, {"frequency_cm-1": 550, "symmetry": "B3g", "relative_intensity": null, "raman_active": true, "kinetic_energy": "O 96%", "motion": "stretches Cr–O and Sb–O"}, {"frequency_cm-1": 571, "symmetry": "B1u (∥ c)", "relative_intensity": 3, "raman_active": false, "kinetic_energy": "O 96%", "motion": "stretches Cr–O"}, {"frequency_cm-1": 584, "symmetry": "B2u (∥ b)", "relative_intensity": 35, "raman_active": false, "kinetic_energy": "O 91%", "motion": "stretches Sb–O"}, {"frequency_cm-1": 587, "symmetry": "B3u (∥ a)", "relative_intensity": 17, "raman_active": false, "kinetic_energy": "O 92%", "motion": "stretches Cr–O"}, {"frequency_cm-1": 597, "symmetry": "Ag", "relative_intensity": null, "raman_active": true, "kinetic_energy": "O 92%"}, {"frequency_cm-1": 640, "symmetry": "B3u (∥ a)", "relative_intensity": 31, "raman_active": false, "kinetic_energy": "O 91%", "motion": "stretches Sb–O and Cr–O"}, {"frequency_cm-1": 641, "symmetry": "Ag", "relative_intensity": null, "raman_active": true, "kinetic_energy": "O 99%", "motion": "stretches Cr–O and Sb–O"}, {"frequency_cm-1": 663, "symmetry": "Ag", "relative_intensity": null, "raman_active": true, "kinetic_energy": "O 100%", "motion": "stretches Cr–O"}, {"frequency_cm-1": 695, "symmetry": "B1u (∥ c)", "relative_intensity": 3, "raman_active": false, "kinetic_energy": "O 97%", "motion": "stretches Cr–O and Sb–O"}, {"frequency_cm-1": 745, "symmetry": "Ag", "relative_intensity": null, "raman_active": true, "kinetic_energy": "O 99%", "motion": "stretches Sb–O and Cr–O"}]}, "structure": {"cell": {"a": 6.468, "b": 6.606, "c": 6.329}, "sites": [["Bi", "2a", 0, 0, 0], ["Cr", "4l", 0, 0.5, 0.2571], ["Sb", "2d", 0, 0, 0.5], ["O", "4g", 0.3175, 0, 0], ["O", "4h", 0.305, 0, 0.5], ["O", "8n", 0, 0.1995, 0.2634]], "relaxed_in": "r²SCAN+U (U = 1 eV on Cr)", "starting_structure": "a calculated one from the Alexandria database"}, "ground_state": {"method": "r²SCAN+U", "program": "dft", "energy_above_hull_meV_per_atom": 77, "magnetic_order": "antiferromagnetic"}, "notes_on_the_results": {"notes": ["The Born charges, as means over directions and each element's atoms, are 4.97 for Bi, 3.34 for Cr, 5.16 for Sb and −2.10 for O. A line's dipole needn't follow from the mean Born charges, since their principal values run from 2.27 to 3.97 for Cr, from 4.00 to 5.93 for Sb and from −2.87 to −1.15 for O."]}, "run_times": {"this_property": ["r²SCAN+U finite-difference Γ-point phonons with their ground state (24 atoms, 128 k-points, spin-polarised): 13 min on 16 vCPUs (Intel Xeon).", "r²SCAN+U single point with Berry-phase polarisation, 22 runs (24 atoms, 200 k-points, spin-polarised): 28 s to 2.5 min each on 16 vCPUs, summing to 32 min.", "HSE06 single point (24 atoms, 32 k-points, spin-polarised): 72 s on 16 vCPUs (Intel Xeon).", "HSE06 DFPT permittivity and Born charges with their ground state (24 atoms, 32 k-points, spin-polarised): 65 min on 32 vCPUs (Intel Xeon).", "Together these used 47 vCPU-hours."]}}